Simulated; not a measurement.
{"formula": "Sc6Ni7Zn16", "space_group": "Fm-3m", "property": "relaxed structure and formation energy", "method": {"name": "r²SCAN", "program": "dft", "known_error": "On alloys and other crystals with few anions or none in our tests, it missed measured formation enthalpies by 0.05 eV per atom and volumes by 1.5% on average. Its competing phases and elements may have used any of our builds. Put on one zero, their energies agreed within 0.13 meV per atom in nine of ten, but about one magnetic run in fifty ended in another state."}, "notes": ["A learned potential took the relaxation's first steps, and DFT finished it. No distortion of lower symmetry was looked for, except any that an order of spins or orbitals brings, so the crystal may be unstable against one.", "The hull is built from a list of measured and predicted phases of these elements, in the same method. Most of those were relaxed by a learned potential and then loosely by DFT, which in a few left the potential's cell as it was.", "In our tests the cohesive energies of 22 transition metals missed by 0.4 eV per atom on average, and a compound carries its elements' errors in proportion.", "The states at the Fermi level are averaged over about 0.1 eV.", "A label such as Ni1 counts that element's sites, in the structure's order.", "The formation energy is relative to hcp Sc (ferromagnetic in r²SCAN, unlike the real metal; the moments lower that metal by about 40 meV per Sc atom), ferromagnetic fcc Ni and hcp Zn.", "Our list of phases has no other structure of this formula, so none was compared."], "values": {"formation_energy_eV_per_atom": -0.38, "energy_above_hull_meV_per_atom": 5, "cohesive_energy_eV_per_atom": 3.15, "band_gap_eV": 0.0, "states_at_fermi_level_per_eV_per_atom": 0.57, "unenhanced_sommerfeld_coefficient_mJ_per_K2_per_mol_of_atoms": 1.35, "density_g_per_cm3": 6.8, "volume_Å3_per_atom": 14.53, "magnetic_order": "none", "dimensions_of_bonding": 3, "is_polar": false, "nearest_neighbours_Å": {"Ni–Zn": 2.43, "Sc–Zn": 2.86}, "neighbours": {"Sc": "8 Zn (4 at 2.86 and 4 at 2.87 Å), 4 Ni at 3.02 Å and 4 Sc at 3.50 Å [1 more Ni at 3.47 Å]", "Ni1": "8 Zn at 2.47 Å [cube]", "Ni2": "8 Zn (4 at 2.43 and 4 at 2.62 Å) and 4 Sc at 3.02 Å [icosahedron]", "Zn1": "4 Ni (1 at 2.47 and 3 at 2.62 Å), 6 Zn (3 at 2.66 and 3 at 2.85 Å) and 3 Sc at 2.87 Å", "Zn2": "3 Ni at 2.43 Å, 6 Zn (3 at 2.66 and 3 at 2.78 Å) and 3 Sc at 2.86 Å [icosahedron]"}, "lowest_mixture_of_other_formulas": [{"formula": "ScNi2Zn3", "space_group": "Imm2", "share_of_atoms": 0.586, "formation_energy_eV_per_atom": -0.379, "structure_is_from": "our own calculations"}, {"formula": "ScZn3", "space_group": "Pnma", "share_of_atoms": 0.253, "formation_energy_eV_per_atom": -0.359, "structure_is_by_analogy": true}, {"formula": "Sc2Ni2Zn3", "space_group": "C2/m", "share_of_atoms": 0.161, "formation_energy_eV_per_atom": -0.447, "structure_is_by_analogy": true}], "energy_above_that_mixture_meV_per_atom": 5}, "structure": {"cell": {"a": 11.902}, "sites": [["Sc", "24e", 0.2919, 0, 0], ["Ni", "4a", 0, 0, 0], ["Ni", "24d", 0, 0.25, 0.25], ["Zn", "32f", 0.1196, 0.1196, 0.1196], ["Zn", "32f", 0.3324, 0.3324, 0.3324]], "relaxed_in": "r²SCAN", "before_relaxation": {"source": "a guess, made by putting other elements into another crystal's structure, and relaxing or resizing it with learned potentials", "space_group": "Fm-3m", "cell": {"a": 11.927}, "sites": [["Sc", "24e", 0.2919, 0, 0], ["Ni", "4a", 0, 0, 0], ["Ni", "24d", 0, 0.25, 0.25], ["Zn", "32f", 0.1205, 0.1205, 0.1205], ["Zn", "32f", 0.3325, 0.3325, 0.3325]]}}, "notes_on_the_results": {"notes": ["The relaxed crystal is itself among the listed phases, one built by analogy with a form of Sc₆Ni₇Al₁₆.", "No lower state came from starting with parallel or opposed spins."]}, "run_times": {"relaxation_and_ground_state": ["The learned potential PET-OMat, first guess at the structure, which DFT may not use (29 atoms): 12 s on 4 vCPUs (Intel Xeon).", "r²SCAN single point, 3 runs (29 atoms): from 25 s (5×5×5 k-mesh, light settings) to 61 s (3×3×3 k-mesh, spin-polarised) on 4 vCPUs (Intel Xeon), summing to 1.9 min.", "r²SCAN single point, 9 runs: from 14 s (29 atoms, 6×6×6 k-mesh) to 4.0 min (58 atoms, 54 k-points, spin-polarised, light settings) on 16 vCPUs (Intel Xeon), summing to 7.3 min.", "r²SCAN relaxation (29 atoms, 5×5×5 k-mesh, 5 steps): 16 s on 16 vCPUs (Intel Xeon).", "r²SCAN single point with band energies (29 atoms, 5×5×5 k-mesh, bands at 29 k-points): 27 s on 16 vCPUs (Intel Xeon).", "Together these used 2.3 vCPU-hours."]}}